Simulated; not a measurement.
{"formula": "ThSe2", "space_group": "Pnma", "property": "infrared spectrum", "method": {"name": "r²SCAN+rVV10, from the harmonic vibrations at Γ and the Born charges, with the response to a field in r²SCAN", "program": "dft", "known_error": "In our tests of r²SCAN on 200 measured infrared and Raman lines of 41 crystals, half of the frequencies were within 1.6% and nine in ten within 7%, soft ones worst, but no intensity was compared with a measurement."}, "notes": ["By symmetry, the optical modes are 6Ag + 3B1g + 6B2g + 3B3g, seen in Raman spectra alone; 5B1u + 2B2u + 5B3u, seen in infrared spectra alone; and 3Au, seen in neither.", "Only a few kinds of bond are examined in naming a mode's motion, so it may also stretch others.", "The lines are at their harmonic, transverse frequencies. Stability away from Γ wasn't calculated. Intensities are areas, averaged over directions and for a mole of the formula as it's written. A relative one has the largest as 100, and is null where symmetry forbids the line. Brackets give the direction of the field that is absorbed. Only the main shares of the kinetic energy are given.", "The values leave out spin–orbit coupling.", "The remaining notes are on the crystal's structure and ground state.", "With spin–orbit coupling a gap in r²SCAN+rVV10 is usually too narrow, so it needn't be nearer the real one than the gap without."], "caution": "The crystal's structure or ground state is in some doubt; see the notes after the results.", "structure": {"cell": {"a": 7.599, "b": 4.428, "c": 9.077}, "sites": [["Th", "4c", 0.2518, 0.25, 0.1213], ["Se", "4c", 0.0289, 0.25, 0.8357], ["Se", "4c", 0.1405, 0.25, 0.4298]], "relaxed_in": "r²SCAN+rVV10", "starting_structure": "a measured one from the Crystallography Open Database"}, "values": {"infrared_active_lines": 12, "strongest_line_cm-1": 105, "its_intensity_km_per_mol": 276, "total_intensity_km_per_mol": 1030, "highest_polar_longitudinal_frequency_cm-1": 231, "lines": [{"frequency_cm-1": 41, "symmetry": "Au", "relative_intensity": null, "raman_active": false, "kinetic_energy": "Th 75%, Se 25%"}, {"frequency_cm-1": 56, "symmetry": "Ag", "relative_intensity": null, "raman_active": true, "kinetic_energy": "Th 89%"}, {"frequency_cm-1": 57, "symmetry": "B3g", "relative_intensity": null, "raman_active": true, "kinetic_energy": "Th 88%"}, {"frequency_cm-1": 59, "symmetry": "B1g", "relative_intensity": null, "raman_active": true, "kinetic_energy": "Th 91%"}, {"frequency_cm-1": 62, "symmetry": "B1u (∥ c)", "relative_intensity": 8, "raman_active": false, "kinetic_energy": "Th 55%, Se 45%"}, {"frequency_cm-1": 77, "symmetry": "B3u (∥ a)", "relative_intensity": 32, "raman_active": false, "kinetic_energy": "Se 53%, Th 47%", "motion": "stretches Th–Se"}, {"frequency_cm-1": 81, "symmetry": "Ag", "relative_intensity": null, "raman_active": true, "kinetic_energy": "Th 85%, Se 15%"}, {"frequency_cm-1": 100, "symmetry": "B2g", "relative_intensity": null, "raman_active": true, "kinetic_energy": "Th 83%, Se 17%"}, {"frequency_cm-1": 105, "symmetry": "B2u (∥ b)", "relative_intensity": 100, "raman_active": false, "kinetic_energy": "Se 72%, Th 28%", "motion": "stretches Th–Se"}, {"frequency_cm-1": 108, "symmetry": "Au", "relative_intensity": null, "raman_active": false, "kinetic_energy": "Se 92%", "motion": "stretches Th–Se"}, {"frequency_cm-1": 117, "symmetry": "B1g", "relative_intensity": null, "raman_active": true, "kinetic_energy": "Se 100%", "motion": "stretches Th–Se"}, {"frequency_cm-1": 119, "symmetry": "Ag", "relative_intensity": null, "raman_active": true, "kinetic_energy": "Se 95%", "motion": "stretches Th–Se"}, {"frequency_cm-1": 120, "symmetry": "B1u (∥ c)", "relative_intensity": 35, "raman_active": false, "kinetic_energy": "Se 59%, Th 41%"}, {"frequency_cm-1": 127, "symmetry": "B3g", "relative_intensity": null, "raman_active": true, "kinetic_energy": "Se 96%", "motion": "stretches Th–Se"}, {"frequency_cm-1": 127, "symmetry": "B2g", "relative_intensity": null, "raman_active": true, "kinetic_energy": "Se 73%, Th 27%"}, {"frequency_cm-1": 129, "symmetry": "B3u (∥ a)", "relative_intensity": 24, "raman_active": false, "kinetic_energy": "Se 77%, Th 23%"}, {"frequency_cm-1": 129, "symmetry": "Ag", "relative_intensity": null, "raman_active": true, "kinetic_energy": "Se 99%"}, {"frequency_cm-1": 130, "symmetry": "B2g", "relative_intensity": null, "raman_active": true, "kinetic_energy": "Th 58%, Se 42%"}, {"frequency_cm-1": 135, "symmetry": "B3u (∥ a)", "relative_intensity": 47, "raman_active": false, "kinetic_energy": "Th 55%, Se 45%"}, {"frequency_cm-1": 141, "symmetry": "B1u (∥ c)", "relative_intensity": 34, "raman_active": false, "kinetic_energy": "Se 72%, Th 28%", "motion": "stretches Th–Se"}, {"frequency_cm-1": 152, "symmetry": "B2g", "relative_intensity": null, "raman_active": true, "kinetic_energy": "Se 79%, Th 21%"}, {"frequency_cm-1": 154, "symmetry": "Au", "relative_intensity": null, "raman_active": false, "kinetic_energy": "Se 83%, Th 17%"}, {"frequency_cm-1": 161, "symmetry": "B3u (∥ a)", "relative_intensity": 9, "raman_active": false, "kinetic_energy": "Se 89%"}, {"frequency_cm-1": 162, "symmetry": "B2u (∥ b)", "relative_intensity": 29, "raman_active": false, "kinetic_energy": "Se 87%"}, {"frequency_cm-1": 166, "symmetry": "B2g", "relative_intensity": null, "raman_active": true, "kinetic_energy": "Se 95%"}, {"frequency_cm-1": 177, "symmetry": "B1u (∥ c)", "relative_intensity": 3, "raman_active": false, "kinetic_energy": "Se 99%"}, {"frequency_cm-1": 177, "symmetry": "Ag", "relative_intensity": null, "raman_active": true, "kinetic_energy": "Se 94%", "motion": "stretches Th–Se"}, {"frequency_cm-1": 180, "symmetry": "B1g", "relative_intensity": null, "raman_active": true, "kinetic_energy": "Se 91%"}, {"frequency_cm-1": 181, "symmetry": "B3g", "relative_intensity": null, "raman_active": true, "kinetic_energy": "Se 91%"}, {"frequency_cm-1": 191, "symmetry": "Ag", "relative_intensity": null, "raman_active": true, "kinetic_energy": "Se 85%, Th 15%", "motion": "stretches Th–Se"}, {"frequency_cm-1": 195, "symmetry": "B1u (∥ c)", "relative_intensity": 49, "raman_active": false, "kinetic_energy": "Se 85%, Th 15%", "motion": "stretches Th–Se"}, {"frequency_cm-1": 202, "symmetry": "B2g", "relative_intensity": null, "raman_active": true, "kinetic_energy": "Se 94%"}, {"frequency_cm-1": 204, "symmetry": "B3u (∥ a)", "relative_intensity": 3, "raman_active": false, "kinetic_energy": "Se 95%"}]}, "ground_state": {"method": "r²SCAN+rVV10", "program": "dft", "energy_above_hull_meV_per_atom": 0, "magnetic_order": "none"}, "notes_on_the_results": {"notes": ["The Born charges, as means over directions and each element's atoms, are 5.71 for Th and −2.86 for Se.", "The remaining notes are on the crystal's structure and ground state.", "At its size, the gap in r²SCAN+rVV10 is typically 20 to 40% too narrow, by our tests, and can be under half the real one."]}, "run_times": {"this_property": ["r²SCAN+rVV10 finite-difference Γ-point phonons with their ground state (12 atoms, 72 k-points): 73 s on 16 vCPUs (AMD EPYC).", "r²SCAN DFPT permittivity and Born charges with their ground state (12 atoms, 72 k-points, further k-points of its own for the field's response): 5.6 min on 4 vCPUs (Intel Xeon 6975P-C).", "Together these used 42 vCPU-minutes."]}}